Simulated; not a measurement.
{"formula": "La8GeSb5", "space_group": "I-4", "property": "Bader charges", "method": {"name": "r²SCAN+rVV10, with Bader's analysis of the density", "program": "our DFT code", "known_error": "In our tests on over 100 crystals, our DFT code's and VASP's mean charges of an element differed by 0.01 e in the median, and by about 0.3 e at most, in perchlorates, where our DFT code's match a calculation with all the electrons."}, "notes": ["A Bader charge is not an oxidation state: in a salt it's usually smaller, and in an alloy it also counts how the atoms share the space.", "Our own script averages the atoms' charges, and gives any maximum of the density on a bond between two like atoms of a non-metal or metalloid to those atoms.", "Electrons between the atoms, as in an electride, count as an atom's unless the density has a maximum there.", "The values leave out spin–orbit coupling."], "structure": {"cell": {"a": 9.602, "c": 9.675}, "sites": [["La", "8g", 0.07, 0.1772, 0.3005], ["La", "8g", 0.0703, 0.3085, 0.9484], ["Ge", "2a", 0, 0, 0], ["Sb", "2c", 0, 0.5, 0.25], ["Sb", "8g", 0.1211, 0.2517, 0.6235]], "relaxed_in": "r²SCAN+rVV10", "starting_structure": "a calculated one from the Alexandria database"}, "values": {"mean_charges_e": {"La": 1.33, "Ge": -1.92, "Sb": -1.74}, "mean_basin_volumes_Å3": {"La": 25.5, "Ge": 35.9, "Sb": 41.2}}, "ground_state": {"method": "r²SCAN+rVV10", "program": "our DFT code", "energy_above_hull_meV_per_atom": 9, "magnetic_order": "none"}, "run_times": {"this_property": ["Our DFT code, r²SCAN+rVV10 single point with Bader charges (14 atoms, 192 k-points): 29 s on 16 vCPUs (AMD EPYC)."]}}